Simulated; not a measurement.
{"formula": "Y3Mg3PtZn2", "space_group": "P-62m", "property": "orbital make-up of the electronic states", "method": {"name": "r²SCAN, with Löwdin's projections of the states", "program": "our DFT code", "known_error": "In our tests on 61 crystals, our DFT code and VASP agreed within 0.05 eV on a centre and 1 point on a share nine times in ten, but another choice of orbitals often changes a share by 10 to 60% of itself, and typically moves a centre by 0.1 eV, or by 0.3 for an early metal's d and 0.7 for a metal's p."}, "notes": ["Our DFT code projects the states on free atoms' orbitals, made orthogonal by Löwdin's method, and our own script averages over energy, so counts and shares are approximate.", "A shell's centre is the mean energy of the middle 80% of its filled states, over all its element's atoms, and its marks are the means around their 10% and 90% points. Its count includes its share of the bonds, so a formally empty shell has one too.", "In our tests against measurement (in arXiv:1505.05245 and arXiv:2007.11150), r²SCAN put the d states of Zn and Cd 1.6 to 3.2 eV too high.", "Energies are from the Fermi level, and states are counted down to −12 eV, or −17 for Y 4d and Zn 3d. A shell may have gaps between its marks, so its centre is a mean and needn't be a level. Weight in a distant band can pull a mark far out, and the centre too.", "Densities of states are of both spins, and are converged to about 5%, except beside narrow peaks and in dips. Those at the Fermi level are averaged over about 0.1 eV, so beside a steep edge they take in its tail.", "The rest of the states lies in shells that aren't named, such as most elements' outer s, or in no orbital, as between the atoms. Most metals' empty p shells aren't projected on, so their neighbours' counts and shares take in part of that weight.", "The d shell of Y is wide enough to take in part of the neighbours' states, so its weight in the filled states and at the Fermi level can be too high.", "These states are calculated without spin–orbit coupling, which would split Pt 5d."], "values": {"filled_shells": {"Y 4d": {"electrons_per_atom": 2.4, "centre_eV": -1.54, "lower_mark_eV": -4.3, "upper_mark_eV": -0.1}, "Pt 5d": {"electrons_per_atom": 9.3, "centre_eV": -3.37, "lower_mark_eV": -3.9, "upper_mark_eV": -2.4}, "Zn 3d": {"electrons_per_atom": 9.9, "centre_eV": -7.13, "lower_mark_eV": -7.2, "upper_mark_eV": -7.1}}, "states_at_the_fermi_level_per_eV_per_atom": 1.06, "mean_states_per_eV_per_atom_in_ranges_from_the_fermi_level": {"−1.5 to 0 eV": 0.6, "−0.3 to 0 eV": 1.1, "0 to 0.3 eV": 0.85, "0 to 1.5 eV": 0.54}, "shares_at_the_fermi_level_percent": {"Y 4d": 62, "Pt 5d": 3, "the rest": 35}, "states_at_the_fermi_level_per_eV_per_atom_of_its_element": {"Y 4d": 1.97, "Pt 5d": 0.25, "Zn 3d": 0.018}}, "structure": {"cell": {"a": 7.42, "c": 4.216}, "sites": [["Y", "3f", 0.4047, 0, 0], ["Mg", "3g", 0.7616, 0, 0.5], ["Pt", "1a", 0, 0, 0], ["Zn", "2d", "1/3", "2/3", 0.5]], "relaxed_in": "r²SCAN", "starting_structure": "a calculated one from the Open Quantum Materials Database"}, "ground_state": {"method": "r²SCAN", "program": "our DFT code", "energy_above_hull_meV_per_atom": 24, "magnetic_order": "none"}, "notes_on_the_results": {"notes": ["Within 1.5 eV of the Fermi level the density of states, per eV and atom and averaged over about 0.1 eV, is highest (1.13) at −0.25 eV. It stays above half of that from −0.42 to +0.42 eV. Within 1.5 eV of the Fermi level it is lowest (0.31) at +1.05 eV."]}, "run_times": {"this_property": ["Our DFT code, r²SCAN single point with density of states (9 atoms, 324 k-points, 1,600-point k-mesh for the density of states): 21 s on 16 vCPUs (AMD EPYC)."]}}